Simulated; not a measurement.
{"formula": "Li5GaGe2O8", "space_group": "P2_1", "property": "refractive index and optical absorption", "method": {"name": "r²SCAN by independent particles, moved to HSE06's gap, without excitons, local fields, phonons or spin–orbit coupling", "program": "dft", "known_error": "In our tests on 54 crystals with direct gaps over 1.2 eV, it missed the refractive index measured below the gap by 3% on average, while Abbe numbers were about a quarter too high, and absorption near the edge was often only half the measured."}, "notes": ["The remaining notes are on the crystal's structure and ground state.", "The gap in r²SCAN is typically 20 to 30% too narrow, by our tests."], "structure": {"cell": {"a": 5.07, "b": 10.696, "c": 6.365, "beta": 90.24}, "sites": [["Li", "2a", 0.0436, 0, 0.4805], ["Li", "2a", 0.0587, 0.2386, 0.2562], ["Li", "2a", 0.0675, 0.2437, 0.7472], ["Li", "2a", 0.4309, 0.9066, 0.2374], ["Li", "2a", 0.4332, 0.1605, 0.9988], ["Ga", "2a", 0.4323, 0.9119, 0.7427], ["Ge", "2a", 0.0555, 0.4937, 0.9973], ["Ge", "2a", 0.4207, 0.6665, 0.4839], ["O", "2a", 0.0455, 0.9131, 0.2227], ["O", "2a", 0.045, 0.1468, 0.0025], ["O", "2a", 0.0658, 0.9147, 0.7714], ["O", "2a", 0.0812, 0.6641, 0.5002], ["O", "2a", 0.411, 0.4842, 0.0248], ["O", "2a", 0.4545, 0.2402, 0.7338], ["O", "2a", 0.4637, 0.0077, 0.5003], ["O", "2a", 0.4581, 0.2477, 0.2845]], "relaxed_in": "r²SCAN", "starting_structure": "a calculated one from the Materials Project"}, "values": {"refractive_index_at_long_wavelengths": 1.67, "electronic_permittivity": 2.8, "refractive_index_at_589_nm": 1.69, "refractive_index_at_589_nm_by_polarisation": {"at 23° from c": 1.68, "along b": 1.69, "at 23° from a": 1.7}, "birefringence_at_long_wavelengths": 0.014, "birefringence_at_589_nm": 0.016, "abbe_number": 49, "onset_of_direct_absorption_at_1_per_μm_eV": 5.19, "onset_above_band_gap_eV": 0.15, "onset_of_direct_absorption_at_10_per_μm_eV": 6.11, "direct_absorption_at_589_nm_per_μm": 0, "efficiency_of_an_ideal_solar_cell_0.5_μm_thick_by_direct_absorption_percent": 0.0}, "ground_state": {"method": "r²SCAN", "program": "dft", "energy_above_hull_meV_per_atom": 20, "magnetic_order": "none"}, "notes_on_the_results": {"notes": ["Every transition is moved up by 1.18 eV, which makes the least direct gap 5.04 eV, as in HSE06. That is also its band gap.", "The transition across r²SCAN's least direct gap, at Γ, is weak: its Kane energy 2|p|²/m is 0.83 eV, as a mean over polarisations. That is summed over the 3 transitions within about 0.03 eV of the lowest. The first transition at that point whose mean Kane energy is 1 eV or more lies 0.19 eV higher.", "Some polarisation reaches 1 per μm at 5.11 eV, and at 5.23 eV all of them do, a spread of 0.12 eV. The first polarisation lies at 37° from a and the last at 15° from c, 68° apart.", "Up to 12 eV, the mean ε₂, smoothed by 0.1 eV, has a peak of 2.4 at 10.1 eV.", "The onsets share the error of HSE06's gap. In our tests on crystals other than halides to which it gave 4 to 6 eV, HSE06 missed 14 measured band gaps by 0.4 eV on average, nearly always too narrow, and 28 edges of absorption by as much, either way."]}, "run_times": {"this_property": ["HSE06 single point with band energies (32 atoms, 18 k-points, bands at 6 k-points): 31 s on 16 vCPUs (Intel Xeon).", "r²SCAN single point with independent-particle optics (32 atoms, 48 k-points, 24-point k-mesh for the optics, 186 bands, k·p interpolation between the k-points): 1.7 min on 4 vCPUs (Intel Xeon).", "r²SCAN single point with independent-particle optics (32 atoms, 48 k-points, 1 k-point for the optics, 50 empty bands): 26 s on 16 vCPUs (Intel Xeon).", "Together these used 22 vCPU-minutes."]}}